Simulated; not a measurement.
{"formula": "ThNCl", "space_group": "P4/nmm", "property": "dielectric response", "method": {"name": "r²SCAN perturbation theory, at 0 K", "program": "dft", "known_error": "In our tests against measurements, in r²SCAN, electronic permittivities of main-group and closed-shell compounds were typically 4% too high (65 crystals), and static ones from 20 to 40 were 16% off (20, mostly measured at room temperature)."}, "notes": ["The indices and the reflectance, at normal incidence, hold well below the gap and above the vibrations, and the polarisability is by Clausius and Mossotti's relation. A single permittivity is a mean over directions, and the single index and the reflectance follow from the mean electronic permittivity. The principal indices are listed lowest first, and the birefringence is their spread.", "Tensors have x along a and y in the plane of a and b, and a Born tensor is that of the atom at its site's listed position, with a row for each direction of the field.", "The listed frequencies are harmonic, at Γ and transverse, with each degenerate set given once. Stability away from Γ wasn't calculated.", "The values leave out spin–orbit coupling.", "The remaining notes are on the crystal's structure and ground state.", "The gap in r²SCAN is typically 20 to 30% too narrow, by our tests."], "caution": "Some of these results are doubtful; see the notes after them.", "values": {"static_permittivity": 22.6, "electronic_permittivity": 5.45, "ionic_permittivity": 17.2, "refractive_index": 2.33, "principal_refractive_indices": [2.207, 2.395, 2.395], "birefringence": 0.188, "reflectance_below_the_gap": 0.16, "electronic_polarisability_Å3_per_formula_unit": 8.35, "static_permittivity_tensor": [[27.9, 0, 0], [0, 27.9, 0], [0, 0, 12.1]], "electronic_permittivity_tensor": [[5.74, 0, 0], [0, 5.74, 0], [0, 0, 4.87]], "born_charges_e": [{"site": "Th", "mean": 5.25, "tensor": [[5.81, 0, 0], [0, 5.81, 0], [0, 0, 4.13]]}, {"site": "N", "mean": -3.67, "tensor": [[-4.32, 0, 0], [0, -4.32, 0], [0, 0, -2.37]]}, {"site": "Cl", "mean": -1.58, "tensor": [[-1.5, 0, 0], [0, -1.5, 0], [0, 0, -1.75]]}], "infrared_active_frequencies_cm-1": [93, 151, 369, 572], "permittivity_that_each_adds": [9.01, 2.09, 5.76, 0.34], "other_optical_frequencies_cm-1": [112, 174, 175, 213, 387, 544], "highest_polar_longitudinal_frequency_cm-1": 633}, "structure": {"origin_choice": 2, "cell": {"a": 4.089, "c": 7.01}, "sites": [["Th", "2c", 0.25, 0.25, 0.1646], ["N", "2a", 0.75, 0.25, 0], ["Cl", "2c", 0.25, 0.25, 0.6227]], "relaxed_in": "r²SCAN", "starting_structure": "a calculated one from the Materials Project"}, "ground_state": {"method": "r²SCAN", "program": "dft", "energy_above_hull_meV_per_atom": 0, "magnetic_order": "none"}, "notes_on_the_results": {"notes": ["The k-mesh may be coarse for the vibrations. It wasn't refined further, since a small error in their forces would change the static permittivity by under 4%.", "Of the 17.2 that the ions add to the mean permittivity, 9.01 comes from the vibration at 93 cm⁻¹ (kinetic energy 87% Cl and 13% Th), 5.76 from that at 369 cm⁻¹ (95% N) and 2.09 from that at 151 cm⁻¹ (86% Cl and 14% Th). The polar vibrations' mean frequency, weighted by what each adds and taken over inverse squares, is 121 cm⁻¹.", "The lowest optical vibration's kinetic energy is 87% Cl and 13% Th, and the highest one's 95% N.", "The structure's symmetry forbids piezoelectricity."]}, "run_times": {"this_property": ["r²SCAN DFPT Γ-point phonons, permittivity and Born charges with their ground state (6 atoms, 72 k-points, further k-points of its own for the field's response): 15 s on 4 vCPUs (AMD EPYC 9R45)."]}}